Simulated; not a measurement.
{"formula": "LaPdAuSn", "space_group": "P-6m2", "property": "band gap", "method": {"name": "HSE06, without phonons or spin–orbit coupling", "program": "dft", "known_error": "In our tests HSE06 closed several narrow gaps, of up to 0.3 eV, and an optical one of 0.75 eV. A zero can also be false where the real crystal has a lower symmetry."}, "structure": {"cell": {"a": 4.751, "c": 9.47}, "sites": [["La", "1a", 0, 0, 0], ["La", "1d", "1/3", "2/3", 0.5], ["Pd", "2g", 0, 0, 0.313], ["Au", "2h", "1/3", "2/3", 0.158], ["Sn", "2i", "2/3", "1/3", 0.282]], "relaxed_in": "r²SCAN", "starting_structure": "a calculated one from the Open Quantum Materials Database"}, "values": {"band_gap_eV": 0.0, "band_gap_with_spin_orbit_eV": null}, "ground_state": {"method": "r²SCAN", "program": "dft", "energy_above_hull_meV_per_atom": 57, "band_gap_eV": 0.0, "band_gap_with_spin_orbit_eV": 0.0, "magnetic_order": "none"}, "notes_on_the_results": {"notes": ["HSE06 with spin–orbit coupling wasn't run, since so plain a metal would have no gap with it either."]}, "run_times": {"this_property": ["HSE06 single point with band energies (8 atoms, 108 k-points, bands at 6 k-points): 82 s on 16 vCPUs (Intel Xeon)."]}}